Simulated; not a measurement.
{"formula": "Gd4TiO4Se4", "space_group": "C2/m", "property": "magnetic ground state among collinear orders", "method": {"name": "r²SCAN", "program": "dft", "known_error": "On compounds whose moments are Gd's in our tests, it told rightly whether a magnet has a net moment or is an antiferromagnet in 74 of 88, and gave a net moment to 14 of the 68 antiferromagnets. Its competing phases and elements may have used one too. Put on one zero, their energies agreed within 0.13 meV per atom in nine of ten, but about one magnetic run in fifty ended in another state."}, "notes": ["The moments are spins alone, and a site's is that within a sphere whose radius is about 0.4 of its atom's shortest bond.", "A label such as Gd1 counts that element's sites, in the structure's order."], "caution": "Some of these results are doubtful; see the notes after them.", "structure": {"cell": {"a": 15.881, "b": 3.761, "c": 9.699, "beta": 117.85}, "sites": [["Gd", "4i", 0.2233, 0, 0.3258], ["Gd", "4i", 0.475, 0, 0.6689], ["Ti", "2a", 0, 0, 0], ["O", "4i", 0.0517, 0, 0.2204], ["O", "4i", 0.3172, 0, 0.5901], ["Se", "4i", 0.116, 0, 0.6322], ["Se", "4i", 0.3793, 0, 0.984]], "relaxed_in": "r²SCAN", "starting_structure": "a measured one from the Crystallography Open Database"}, "values": {"magnetic_order": "antiferromagnetic", "kind_of_order_is_decided_in_this_method": false, "net_moment_μB_per_formula_unit": 0.0, "site_moments_μB": {"Gd1": [6.85, -6.85], "Gd2": [6.85, -6.85]}, "list_of_orders": [{"order": "the ground state's order (spins opposed in half of the Gd1–Gd1 pairs at 3.61 Å, half of the Gd1–Gd2 pairs at 3.69 Å, all of the Gd2–Gd2 pairs at 3.71 Å, half of the Gd1–Gd2 pairs at 6.02 Å, all at 6.07 Å and all of the Gd2–Gd2 pairs at 6.09 Å)", "energy_meV_per_magnetic_atom": -3.8}, {"order": "spins opposed in half of the Gd1–Gd1 pairs at 3.61 Å, half of the Gd1–Gd2 pairs at 3.69 Å, all of the Gd2–Gd2 pairs at 3.71 Å, half of the Gd1–Gd2 pairs at 6.02 Å, all at 6.07 Å and none of the Gd2–Gd2 pairs at 6.09 Å", "energy_meV_per_magnetic_atom": -3.8}, {"order": "spins opposed in half of the Gd1–Gd1 pairs at 3.61 Å, half of the Gd1–Gd2 pairs at 3.69 Å, none of the Gd2–Gd2 pairs at 3.71 Å, half of the Gd1–Gd2 pairs at 6.02 Å, all at 6.07 Å and all of the Gd2–Gd2 pairs at 6.09 Å", "energy_meV_per_magnetic_atom": -3.1}, {"order": "spins opposed in none of the Gd1–Gd1 pairs at 3.61 Å, all of the Gd1–Gd2 pairs at 3.69 Å, none of the Gd2–Gd2 pairs at 3.71 Å, all of the Gd1–Gd2 pairs at 6.02 Å, all at 6.07 Å and none of the Gd2–Gd2 pairs at 6.09 Å", "energy_meV_per_magnetic_atom": -2.9}, {"order": "parallel spins", "energy_meV_per_magnetic_atom": 0}]}, "ground_state": {"method": "r²SCAN", "program": "dft", "energy_above_hull_meV_per_atom": 0}, "notes_on_the_results": {"notes": ["By their coarse meshes of k-points, the list's energies can be several meV off.", "The magnetic order is undecided, since the lowest states are too close to rank with confidence. One of them has a net moment of 14.0 μB per formula unit, and the values are for another. Spins are opposed in half of the Gd1–Gd1 pairs at 3.61 Å and in half of the Gd1–Gd2 pairs at 3.69 Å. The pairs that Se bridges at over 140° are Gd–Se–Gd at 6.02 Å (144°), half opposed; and Gd–Se–Gd at 6.07 Å (167°), all opposed.", "This is the lowest state found from 26 collinear starts. The list's distances and energies, per Gd, are from rougher runs with fewer k-points, on the structure relaxed from parallel spins. With the full k-points, and relaxed only where that promised a gain, this state lies 3.8 meV per Gd below parallel spins. Relaxing this order promised next to no gain, so its structure is the one to which the parallel start relaxed. In the rougher runs, an opposed order at −2.6 meV per Gd has a gap in r²SCAN that is 0.09 eV wider than parallel spins'. The list leaves out further states, from −3.1 up.", "At its size, the gap in r²SCAN is typically 20 to 40% too narrow, by our tests, and can be under half the real one."]}}